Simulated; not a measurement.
{"step": "HI* → H* + I*", "face": "NiAl(100)", "about": "Part of a network of reactions for the thermal atomic layer deposition of NiAl on itself. The slab was cut from the crystal at rev-vdW-DF2's lattice (a = 2.881 Å), and is 8.6 Å thick, with its lowest 57% of atoms held and Al outermost. In rev-vdW-DF2 its surface energy is 26% above that of the lowest face that was tried, (110), at chemical potentials midway between those of the film's equilibria with its two neighbouring solids. In rev-vdW-DF2's tests of this slab with Cl, CO and an adatom, a finer k-mesh than the energies' moved an energy of adsorption by up to 0.02 eV (1.4%), a wider cell (where the site was the same) by 0.007 eV (0.4%), and more held layers by 0.03 eV (1.9%), where the percentages are of those energies' mean size.", "method": "Plane-wave PAW DFT in our DFT code. rev-vdW-DF2 made the structures and vibrations, from starts that learned potentials proposed, and r²SCAN+rVV10, optB88-vdW and RPBE are single points on those structures. optB88-vdW is close kin to rev-vdW-DF2, so their agreement shows little, and RPBE has no dispersion, so it binds large fragments too weakly. A star marks what is adsorbed. Each fragment is alone in its cell on a clean face, where a film that grows is crowded and rough. Energies are electronic, with no zero-point energy unless they say so. The slab is Al48Ni36, with its lowest 48 atoms held, in a cell of 1.00 nm² by 27.5 Å, with a dipole correction. Its k-mesh is 2×2 shifted for structures and 3×3 shifted for energies, which are extrapolated from a Gaussian smearing of 0.2 eV. Each energy had a search for lower electronic states. rev-vdW-DF2's also tested for a magnet, and the other methods have spin only where it found one. Wavenumbers are with the slab held still, so by the reduced mass the stretch of a bond to one of its atoms is too low, by up to about half where that atom is much the lighter. Reactants and products are each at their lowest found, and apart, from runs that aren't among those timed here. Free molecules and solids were relaxed in rev-vdW-DF2 too, in cells and meshes of their own, and each method has one cutoff for them and the slab. Atoms count as bonded within 1.22 times the sum of their covalent radii plus 0.1 Å, and hollows of different stacking aren't told apart.", "search": "The learned potential PET-MAD began 18 scans and 40 guesses with the bonds half made, and refined the lowest. Another learned potential climbed from 32 copies of the lowest tops. DFT tried 2 of the lowest paths, and a lower one may exist. Moves between sites and conformers are taken to be faster than the step. One calculator jumped between all these structures, which is the likely cause of any warning on its trajectory's energy.", "known_errors": ["Against 15 barriers of small molecules on Ru, Rh, Ir and NiAl, derived from measurements (three are those of functionals that match molecular beams, one of them RPBE), the mean absolute error was 0.41 eV (46% of the mean size) in rev-vdW-DF2, 0.50 (55%) in r²SCAN+rVV10, 0.35 (39%) in optB88-vdW and 0.16 (18%) in RPBE. On average rev-vdW-DF2 put the 7 from the gas 0.56 eV (77%) too low, the 5 splittings on the surface 0.29 eV (31%) too low and the 3 recombinations 0.28 eV (22%) too high. In rev-vdW-DF2, 29 differences between them of over 0.2 eV (0.87 on average) were 58% off, and 86% had the right sign. So rev-vdW-DF2 missed our pass mark (0.2 eV and 25%, with differences under 50% off and 85% right in sign). RPBE met it. Trends between faces are barely tested. No measured case had a halogen, a precursor or a large ligand, or was on Mo or a silicide.", "A random 162 steps were searched again on PET-MAD alone, about three times as hard and from another seed. In rev-vdW-DF2 its top was over 0.1 eV lower (about 14% of a typical barrier) in 24, and that much higher in 11. Only 10 of the lower ones were converged saddles that lead to the products, and those were at most 0.5 eV lower.", "As a test of the program alone, VASP made r²SCAN+rVV10 single points on the same structures for 1099 steps of smaller fragments without spin. Its barriers differed from our DFT code's by a mean 0.004 eV (0.6% of their mean size), and by at most 0.03."], "outcome": "On the lowest proposed path DFT found no saddle, and its start relaxed straight to the products. The top is no stationary point: DFT relaxed it with its reacting coordinates held where PET-MAD's path was highest, and with springs on any other bond within the adsorbate that was about to part.", "reaction_energy_eV": {"rev-vdW-DF2": -2.43, "r²SCAN+rVV10": -2.67, "optB88-vdW": -2.49, "RPBE": -2.27, "range": "0.40 eV, 16% of their mean size (0.24 eV without RPBE)", "signs": "agree"}, "in_rev-vdW-DF2": {"apart": {"HI*": "no bond to the slab", "H*": "H to 1 Al", "I*": "I to 2 Al"}, "along_the_path": {"top": {"eV_against_the_top_on_the_structures_mesh": 0.0, "parting_I1–H2_Å": 1.66, "bonded": "I to 1 Al"}, "after": {"eV_against_the_top_on_the_structures_mesh": -1.97, "parting_I1–H2_Å": 4.4, "bonded": "I to 2 Al; H to 1 Al"}}, "at_the_top": {"bonds_to_the_slab_Å": {"I1–Al(s)": [2.75]}, "own_bonds_Å": {"I1–H2": 1.66}, "bader_charge_e": -0.5, "bader_charges_e": {"I1": -0.27, "H2": -0.24}, "work_function_eV": {"clean": 4.22, "with_it": 4.2}, "largest_move_of_a_slab_atom_Å": 0.16, "wavenumbers_cm-1": "423i 197i 39 68 104 1475", "structure_Å": "I1 0.00 0.00 2.69; H2 1.23 -0.82 1.93; Al(s) -0.36 0.25 -0.03"}}, "notes": ["No barrier was sought between the gas and its adsorbed state.", "In rev-vdW-DF2, r²SCAN+rVV10, optB88-vdW, RPBE the top lies below the reactants or the products, so the barrier is at least the rise to the higher of those."], "run_times": ["a search for a fragment's poses with the learned potential PET-MAD (86 atoms): 155 s on 16 vCPUs (Intel Xeon).", "a search for a step's saddles with the learned potential PET-MAD (86 atoms): 904 s on 16 vCPUs (AMD EPYC).", "rev-vdW-DF2 search for a saddle and its ends in our DFT code, with the learned potential PET-MAD choosing the steps (86 atoms): 683 s on 16 vCPUs (AMD EPYC).", "rev-vdW-DF2 relaxation of a slab in our DFT code (84 atoms): 53 s on 16 vCPUs (Intel Xeon).", "rev-vdW-DF2 single point on a slab in our DFT code, with a search for lower electronic states, 3 runs (84 to 86 atoms): 37 to 417 s each on 16 vCPUs (AMD EPYC, Intel Xeon).", "r²SCAN+rVV10 single point on a slab in our DFT code, with a search for lower electronic states, 2 runs (84 to 86 atoms): 130 to 321 s each on 16 vCPUs (AMD EPYC, Intel Xeon).", "optB88-vdW single point on a slab in our DFT code, with a search for lower electronic states, 2 runs (84 to 86 atoms): 73 to 88 s each on 16 vCPUs (Intel Xeon).", "RPBE single point on a slab in our DFT code, with a search for lower electronic states, 2 runs (84 to 86 atoms): 34 to 44 s each on 16 vCPUs (AMD EPYC, Intel Xeon).", "searches for saddles and their ends with a learned potential, and not DFT (86 atoms): 6 s on one shared H100.", "rev-vdW-DF2 relaxation of a held top in our DFT code, with the learned potential PET-MAD choosing the steps (86 atoms): 840 s on 16 vCPUs (Intel Xeon).", "rev-vdW-DF2 force constants of an adsorbate by finite differences in our DFT code (86 atoms): 296 s on 16 vCPUs (Intel Xeon)."]}